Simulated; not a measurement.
{"series": "Wet etching by HF, with 3 further water molecules: Si(SiH₃)–SiH₃, with H or F on the centre", "what_changes": "the number of F groups on the centre", "about": "These values are gathered from the members' own records, and the series may have further members that aren't given here. A pair of members is compared in the methods that have both. The methods disagree on it if two put it in opposite orders, each by more than any stated margin, and it's otherwise too close to tell if one is within that margin. Signs are counted likewise. A percentage is null where the mean size is within the margin. Agreement between methods doesn't show that they're right.", "quantities": [{"quantity": "the free-energy barrier at 25 °C, in kJ/mol, as the largest rise from the separate reactants, their complex or an intermediate", "methods_and_checks": ["Each cluster is a free molecule, whose name gives the bond that breaks after a dash, or as atoms 1 and 2 of its SMILES, and one step's rate isn't a film's etch rate. The functionals' values are def2-TZVPD single points by PySCF 2.15.1, in SMD water unless another continuum is named, on B3LYP-D4's structures, which a learned potential proposed, and with B3LYP-D4's vibrations. Any CCSD(T) is Psi4 1.11's DLPNO, with MP2's correction to the basis limit and ωB97M-V's solvation. The separate reactants are the cluster alone, and the etchant with its waters, each at 1 mol/L but for water, which is pure. Every method's barrier is along the path whose top is the lowest found by ωB97M-V, though it may start from a minimum beside that path, and every method's highest free energy is on that same path, which needn't be the lowest by the other methods. These calculations missed their check against measurements. ωB97M-V's barriers are 13 kJ/mol (17%) off on average for molecules in water, and order 49 of 53 clearly different pairs rightly, but its differences are about as far off as the measured ones are large. Against films' etch rates it's 27 kJ/mol (30%) off for Si, Ge and their compounds, and 44 (54%) too low for metals' oxides. It orders only 24 of 35 clear pairs of films rightly, and wrongly makes nitride faster than silica in dilute HF, and Ge slower than Si in H₂O₂."], "members": [{"member": "SiH₂(SiH₃)–SiH₃", "note": "Direct.", "ωB97M-V": 103.8, "PBE0-D3(BJ)": 108.6, "r²SCAN-D4": 103.5, "LC-ωPBE-D3(BJ)": 116.0, "CCSD(T)": 117.9, "ωB97M-V in C-PCM": 113.1}, {"member": "Si(SiH₃)F₂–SiH₃", "note": "Associative.", "ωB97M-V": 69.7, "PBE0-D3(BJ)": 78.1, "r²SCAN-D4": 65.5, "LC-ωPBE-D3(BJ)": 87.9, "CCSD(T)": 84.6, "ωB97M-V in C-PCM": 81.4}], "agreement": {"margin": 4.0, "all methods": {"on_each_member's_sign": {"agree": 2, "disagree": 0}, "on_each_pair's_order": {"agree": 1, "disagree": 0}}, "PBE0-D3(BJ) against ωB97M-V": {"on_each_member's_sign": {"agree": 2, "disagree": 0}, "on_each_pair's_order": {"agree": 1, "disagree": 0}, "mean_difference": 6.6, "mean_absolute_difference_as_percent_of_the_mean_size": 7.6, "mean_absolute_difference_in_changes_between_members_as_percent_of_their_mean_size": 10.6}, "r²SCAN-D4 against ωB97M-V": {"on_each_member's_sign": {"agree": 2, "disagree": 0}, "on_each_pair's_order": {"agree": 1, "disagree": 0}, "mean_difference": -2.25, "mean_absolute_difference_as_percent_of_the_mean_size": 2.6, "mean_absolute_difference_in_changes_between_members_as_percent_of_their_mean_size": 11.4}, "LC-ωPBE-D3(BJ) against ωB97M-V": {"on_each_member's_sign": {"agree": 2, "disagree": 0}, "on_each_pair's_order": {"agree": 1, "disagree": 0}, "mean_difference": 15.2, "mean_absolute_difference_as_percent_of_the_mean_size": 17.5, "mean_absolute_difference_in_changes_between_members_as_percent_of_their_mean_size": 17.6}, "CCSD(T) against ωB97M-V": {"on_each_member's_sign": {"agree": 2, "disagree": 0}, "on_each_pair's_order": {"agree": 1, "disagree": 0}, "mean_difference": 14.5, "mean_absolute_difference_as_percent_of_the_mean_size": 16.7, "mean_absolute_difference_in_changes_between_members_as_percent_of_their_mean_size": 2.3}, "ωB97M-V in C-PCM against ωB97M-V": {"on_each_member's_sign": {"agree": 2, "disagree": 0}, "on_each_pair's_order": {"agree": 1, "disagree": 0}, "mean_difference": 10.5, "mean_absolute_difference_as_percent_of_the_mean_size": 12.1, "mean_absolute_difference_in_changes_between_members_as_percent_of_their_mean_size": 7.0}}}, {"quantity": "the path's highest free energy above the separate reactants at 25 °C, in kJ/mol", "methods_and_checks": ["Each cluster is a free molecule, whose name gives the bond that breaks after a dash, or as atoms 1 and 2 of its SMILES, and one step's rate isn't a film's etch rate. The functionals' values are def2-TZVPD single points by PySCF 2.15.1, in SMD water unless another continuum is named, on B3LYP-D4's structures, which a learned potential proposed, and with B3LYP-D4's vibrations. Any CCSD(T) is Psi4 1.11's DLPNO, with MP2's correction to the basis limit and ωB97M-V's solvation. The separate reactants are the cluster alone, and the etchant with its waters, each at 1 mol/L but for water, which is pure. Every method's barrier is along the path whose top is the lowest found by ωB97M-V, though it may start from a minimum beside that path, and every method's highest free energy is on that same path, which needn't be the lowest by the other methods. These calculations missed their check against measurements. ωB97M-V's barriers are 13 kJ/mol (17%) off on average for molecules in water, and order 49 of 53 clearly different pairs rightly, but its differences are about as far off as the measured ones are large. Against films' etch rates it's 27 kJ/mol (30%) off for Si, Ge and their compounds, and 44 (54%) too low for metals' oxides. It orders only 24 of 35 clear pairs of films rightly, and wrongly makes nitride faster than silica in dilute HF, and Ge slower than Si in H₂O₂."], "members": [{"member": "SiH₂(SiH₃)–SiH₃", "ωB97M-V": 103.8, "PBE0-D3(BJ)": 108.6, "r²SCAN-D4": 103.5, "LC-ωPBE-D3(BJ)": 116.0, "CCSD(T)": 117.9, "ωB97M-V in C-PCM": 113.1}, {"member": "Si(SiH₃)F₂–SiH₃", "ωB97M-V": 69.7, "PBE0-D3(BJ)": 78.1, "r²SCAN-D4": 65.5, "LC-ωPBE-D3(BJ)": 87.9, "CCSD(T)": 84.6, "ωB97M-V in C-PCM": 81.4}], "agreement": {"margin": 4.0, "all methods": {"on_each_member's_sign": {"agree": 2, "disagree": 0}, "on_each_pair's_order": {"agree": 1, "disagree": 0}}, "PBE0-D3(BJ) against ωB97M-V": {"on_each_member's_sign": {"agree": 2, "disagree": 0}, "on_each_pair's_order": {"agree": 1, "disagree": 0}, "mean_difference": 6.6, "mean_absolute_difference_as_percent_of_the_mean_size": 7.6, "mean_absolute_difference_in_changes_between_members_as_percent_of_their_mean_size": 10.6}, "r²SCAN-D4 against ωB97M-V": {"on_each_member's_sign": {"agree": 2, "disagree": 0}, "on_each_pair's_order": {"agree": 1, "disagree": 0}, "mean_difference": -2.25, "mean_absolute_difference_as_percent_of_the_mean_size": 2.6, "mean_absolute_difference_in_changes_between_members_as_percent_of_their_mean_size": 11.4}, "LC-ωPBE-D3(BJ) against ωB97M-V": {"on_each_member's_sign": {"agree": 2, "disagree": 0}, "on_each_pair's_order": {"agree": 1, "disagree": 0}, "mean_difference": 15.2, "mean_absolute_difference_as_percent_of_the_mean_size": 17.5, "mean_absolute_difference_in_changes_between_members_as_percent_of_their_mean_size": 17.6}, "CCSD(T) against ωB97M-V": {"on_each_member's_sign": {"agree": 2, "disagree": 0}, "on_each_pair's_order": {"agree": 1, "disagree": 0}, "mean_difference": 14.5, "mean_absolute_difference_as_percent_of_the_mean_size": 16.7, "mean_absolute_difference_in_changes_between_members_as_percent_of_their_mean_size": 2.3}, "ωB97M-V in C-PCM against ωB97M-V": {"on_each_member's_sign": {"agree": 2, "disagree": 0}, "on_each_pair's_order": {"agree": 1, "disagree": 0}, "mean_difference": 10.5, "mean_absolute_difference_as_percent_of_the_mean_size": 12.1, "mean_absolute_difference_in_changes_between_members_as_percent_of_their_mean_size": 7.0}}}, {"quantity": "the free energy of the whole reaction with the neutral reagent, between separate molecules with no explicit water at 25 °C, in kJ/mol", "methods_and_checks": ["Each cluster is a free molecule, whose name gives the bond that breaks after a dash, or as atoms 1 and 2 of its SMILES, and one step's rate isn't a film's etch rate. The functionals' values are def2-TZVPD single points by PySCF 2.15.1, in SMD water unless another continuum is named, on B3LYP-D4's structures, which a learned potential proposed, and with B3LYP-D4's vibrations. Any CCSD(T) is Psi4 1.11's DLPNO, with MP2's correction to the basis limit and ωB97M-V's solvation. The separate reactants are the cluster alone, and the etchant with its waters, each at 1 mol/L but for water, which is pure.", "Against eight measured equilibria, ωB97M-V's net reactions are 28 kJ/mol (109%) too favourable for the four in which HF replaces a borate's OH, and 6 (47%) off on average for the rest.", "Against the NBS tables (Wagman et al., J. Phys. Chem. Ref. Data 11, Suppl. 2, 1982), ωB97M-V in SMD hydrates a lone HF 14 kJ/mol (43%) too weakly, and a water 4 kJ/mol (16%) too strongly, which by itself makes the side with HF too high."], "members": [{"member": "SiH₂(SiH₃)–SiH₃", "ωB97M-V": -104.9, "PBE0-D3(BJ)": -81.4, "r²SCAN-D4": -97.3, "LC-ωPBE-D3(BJ)": -89.7, "CCSD(T)": -98.3, "ωB97M-V in C-PCM": -106.2}, {"member": "Si(SiH₃)F₂–SiH₃", "ωB97M-V": -158.3, "PBE0-D3(BJ)": -135.7, "r²SCAN-D4": -154.2, "LC-ωPBE-D3(BJ)": -142.3, "CCSD(T)": -155.2, "ωB97M-V in C-PCM": -159.9}], "agreement": {"margin": 4.0, "all methods": {"on_each_member's_sign": {"agree": 2, "disagree": 0}, "on_each_pair's_order": {"agree": 1, "disagree": 0}}, "PBE0-D3(BJ) against ωB97M-V": {"on_each_member's_sign": {"agree": 2, "disagree": 0}, "on_each_pair's_order": {"agree": 1, "disagree": 0}, "mean_difference": 23.1, "mean_absolute_difference_as_percent_of_the_mean_size": 17.5, "mean_absolute_difference_in_changes_between_members_as_percent_of_their_mean_size": 1.7}, "r²SCAN-D4 against ωB97M-V": {"on_each_member's_sign": {"agree": 2, "disagree": 0}, "on_each_pair's_order": {"agree": 1, "disagree": 0}, "mean_difference": 5.85, "mean_absolute_difference_as_percent_of_the_mean_size": 4.4, "mean_absolute_difference_in_changes_between_members_as_percent_of_their_mean_size": 6.6}, "LC-ωPBE-D3(BJ) against ωB97M-V": {"on_each_member's_sign": {"agree": 2, "disagree": 0}, "on_each_pair's_order": {"agree": 1, "disagree": 0}, "mean_difference": 15.6, "mean_absolute_difference_as_percent_of_the_mean_size": 11.9, "mean_absolute_difference_in_changes_between_members_as_percent_of_their_mean_size": 1.5}, "CCSD(T) against ωB97M-V": {"on_each_member's_sign": {"agree": 2, "disagree": 0}, "on_each_pair's_order": {"agree": 1, "disagree": 0}, "mean_difference": 4.85, "mean_absolute_difference_as_percent_of_the_mean_size": 3.7, "mean_absolute_difference_in_changes_between_members_as_percent_of_their_mean_size": 6.6}, "ωB97M-V in C-PCM against ωB97M-V": {"on_each_member's_sign": {"agree": 2, "disagree": 0}, "on_each_pair's_order": {"agree": 1, "disagree": 0}, "mean_difference": -1.45, "mean_absolute_difference_as_percent_of_the_mean_size": 1.1, "mean_absolute_difference_in_changes_between_members_as_percent_of_their_mean_size": 0.6}}}]}